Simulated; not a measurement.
{"formula": "Ag2Zn(SCN)4", "space_group": "C2/c", "property": "electronic permittivity and Born charges", "method": {"name": "HSE06 perturbation theory, with the ions held, on the structure from r²SCAN", "program": "dft", "known_error": "In our tests of HSE06 on 19 crystals without moments, the electronic permittivity was typically 2% from the measured one, and at worst 35% too low."}, "notes": ["The indices and the reflectance, at normal incidence, hold well below the gap and above the vibrations, and the polarisability is by Clausius and Mossotti's relation. A single permittivity is a mean over directions, and the single index and the reflectance follow from the mean electronic permittivity. The principal indices are listed lowest first, and the birefringence is their spread.", "Tensors have x along a and y in the plane of a and b, and a Born tensor is that of the atom at its site's listed position, with a row for each direction of the field. An element's sites are numbered in the structure's order.", "The structure's stability wasn't tested in HSE06.", "The remaining notes are on the crystal's structure and ground state.", "r²SCAN puts Cu's and Ag's filled d levels too high, so such a compound's gap is typically 0.6 to 1.1 eV too narrow, and can close."], "structure": {"cell": {"a": 19.701, "b": 7.784, "c": 7.963, "beta": 96.39}, "sites": [["Ag", "8f", 0.2038, 0.0964, 0.2623], ["Zn", "4e", 0, 0.6658, 0.25], ["C", "8f", 0.082, 0.0637, 0.9613], ["C", "8f", 0.1272, 0.4673, 0.1627], ["N", "8f", 0.0447, 0.8245, 0.4173], ["N", "8f", 0.0743, 0.477, 0.6869], ["S", "8f", 0.134, 0.0926, 0.5256], ["S", "8f", 0.201, 0.391, 0.1201]], "relaxed_in": "r²SCAN", "starting_structure": "a measured one from the Crystallography Open Database"}, "values": {"electronic_permittivity": 3.22, "refractive_index": 1.8, "principal_refractive_indices": [1.68, 1.792, 1.908], "birefringence": 0.229, "reflectance_below_the_gap": 0.081, "electronic_polarisability_Å3_per_formula_unit": 30.8, "electronic_permittivity_tensor": [[3.63, 0, 0.08], [0, 3.21, 0], [0.08, 0, 2.83]], "born_charges_e": [{"site": "Ag", "mean": 0.95, "tensor": [[0.9, -0.05, -0.04], [-0.01, 0.9, -0.24], [0.01, 0.12, 1.05]]}, {"site": "Zn", "mean": 2.76, "tensor": [[3.64, 0, 0.45], [0, 2.69, 0], [0.08, 0, 1.94]]}, {"site": "C1", "mean": 0.91, "tensor": [[1.43, -1.64, 0.63], [-1.04, 1.18, -0.52], [0.55, -0.67, 0.13]]}, {"site": "C2", "mean": 0.87, "tensor": [[2.3, -1.06, -0.49], [-1.25, 0.32, 0.25], [-0.16, 0.05, 0]]}, {"site": "N1", "mean": -1.31, "tensor": [[-1.64, -1.15, -0.66], [-0.73, -1.49, -0.51], [-0.45, -0.61, -0.79]]}, {"site": "N2", "mean": -1.31, "tensor": [[-2.48, -0.9, 0.36], [-1.02, -0.98, 0.25], [0.21, 0.11, -0.46]]}, {"site": "S1", "mean": -0.8, "tensor": [[-1.02, -0.7, -0.24], [-0.42, -0.69, -0.05], [-0.22, -0.09, -0.68]]}, {"site": "S2", "mean": -0.7, "tensor": [[-1.3, 0.33, 0.21], [0.53, -0.58, -0.01], [0.03, -0.02, -0.22]]}]}, "ground_state": {"method": "r²SCAN", "program": "dft", "energy_above_hull_meV_per_atom": 253, "magnetic_order": "none"}, "run_times": {"this_property": ["HSE06 single point (30 atoms, 6 k-points): 33 s on 16 vCPUs (Intel Xeon).", "HSE06 DFPT permittivity and Born charges with their ground state (30 atoms, 6 k-points, further k-points of its own for the field's response): 2.2 min on 32 vCPUs (Intel Xeon).", "Together these used 81 vCPU-minutes."]}}